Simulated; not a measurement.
{"formula": "V2GeC", "space_group": "P6_3/mmc", "property": "vacancy", "of": {"defect": "C vacancy", "charge": 0}, "method": {"name": "r²SCAN supercell, relaxed in a fixed cell", "program": "dft", "known_error": "In 25 pure metals the vacancy's energy was 0.3 eV from the measured one on average and up to 1.1 eV off; no alloy or metallic compound was checked, and of magnetic compounds only two oxides, whose O vacancies were 0.3 and 0.9 eV too high."}, "notes": ["It is in a supercell of 96 atoms that repeats every 10.4 Å.", "In the compound the chemical potential of C is at most its element's, and wherever it is lower, the vacancy costs less by as much."], "structure": {"cell": {"a": 3.001, "c": 12.031}, "sites": [["V", "4f", "1/3", "2/3", 0.5888], ["Ge", "2c", "1/3", "2/3", 0.25], ["C", "2a", 0, 0, 0]], "relaxed_in": "r²SCAN", "starting_structure": "a calculated one from the Materials Project"}, "values": {"formation_energy_with_its_atom_put_in_its_element_eV": 2.11, "the_same_with_no_atom_moved_eV": 2.16, "element_as": "graphite (space group P6_3/mmc)", "change_of_net_moment_muB": 0.0}, "ground_state": {"method": "r²SCAN", "program": "dft", "energy_above_hull_meV_per_atom": 0, "magnetic_order": "none"}, "notes_on_the_results": {"notes": ["Relaxing moves the nearest atoms: 6 V by under 0.01 Å.", "A learned potential (PET-OMat) gave DFT its first guess, and found no other low minimum by pushing the atoms around this vacancy."]}, "run_times": {"this_property": ["The learned potential PET-OMat, relaxations of a supercell with a vacancy (95 atoms, 1 defect position): 42 s on 16 vCPUs (AMD EPYC).", "r²SCAN relaxation in a fixed cell, 2 runs (3×3×3 k-mesh): 66 s (96 atoms, 4 steps) and 1.9 min (95 atoms, 5 steps) on 16 vCPUs (Intel Xeon).", "r²SCAN single point, 2 runs (95 atoms, 3×3×3 k-mesh): 32 s and 7.2 min (spin-polarised) on 16 vCPUs (Intel Xeon).", "r²SCAN single point, 2 runs (95 atoms): 5 s (3×3×3 k-mesh, spin-polarised) and 5 s (180 k-points) on one H100 GPU.", "r²SCAN single point, 2 runs (8 atoms): 5 s (324 k-points) and 9 s (2,160 k-points) on 4 vCPUs (Intel Xeon 6975P-C).", "Together these used 3.1 vCPU-hours and 10 s of an H100.", "Its runs, timed or not, include those on the perfect crystal, but not any shared ones behind its element's energy."]}}